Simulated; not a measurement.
{"film": "RuAl", "face": "RuAl(100)", "precursor": "Ru(dmbd)(CO)3", "co_reactants": ["Al(CH3)3"], "abbreviations": {"dmbd": "2,3-dimethylbutadiene, C6H10"}, "about": "A calculated cycle of thermal atomic layer deposition (ALD), in growth on one face of the film itself, so it says nothing of nucleation on another material. Its values are calculated, and use a measurement only where they say so. The precursor and the process may never have been tried, and volatility wasn't calculated. * marks an adsorbed species, (g) a gas and (s) a solid. Formulas show which atoms are joined, and no multiple bonds.", "caveat": "In rev-vdW-DF2's tests of this slab with Cl, CO and an adatom, a finer k-mesh than the energies' moved an energy of adsorption by up to 0.02 eV (0.9%), a wider cell (where the site was the same) by 0.02 eV (0.9%), and more held layers by 0.02 eV (1.2%), where the percentages are of those energies' mean size.", "series": ["Thermal ALD on RuAl(100) with Al(CH3)3, in which the metal's precursor changes", "Thermal ALD on RuAl(100) from Ru(dmbd)(CO)3, in which the co-reactant changes", "Thermal ALD from Ru(dmbd)(CO)3 and Al(CH3)3, in which the film or its face changes"], "conditions": "Ru(dmbd)(CO)3 at 10 Pa for 2 s, then Al(CH3)3 at 100 Pa for 10 s, each followed by 5 s in vacuum. Single Al(CH3)3 units are in equilibrium with larger molecules, which are taken to land as such units with no barrier.", "method": {"slab": "The slab was cut from the crystal at rev-vdW-DF2's lattice (a = 2.993 Å), and is 8.8 Å thick, with its lowest 57% of atoms held and Al outermost. In rev-vdW-DF2 it had the lowest surface energy of 8 endings of 5 low-index faces that aren't polar, each in its smallest cell, at chemical potentials midway between those of the film's equilibria with its two neighbouring solids.", "dft": "Plane-wave PAW DFT in our DFT code. Each adsorbed fragment and each step was calculated alone on a slab about 11 to 14 Å wide. Learned potentials proposed poses and paths, and rev-vdW-DF2 gave the structures and the adsorbates' harmonic vibrations. r²SCAN+rVV10, optB88-vdW and RPBE are single points on those. optB88-vdW is close kin to rev-vdW-DF2, so their agreement shows little. RPBE has no dispersion, and can leave a molecule unbound on those structures, which acts as a false barrier to its landing, so its kinetics means little for bulky precursors.", "network": "The steps were listed by rule: the loss of each ligand, the scissions of small fragments, chosen transfers of H and of ligands, and the ways to volatile products. A step outside that list may be faster. A metal complex or silane that any of our cycles doses is taken only in the pose in which it lands, even where a step makes it on the face. Some have a form that is lower by 0.2 to about 2 eV, so such a step can be far too slow. A larger ligand breaks down only by the one or two routes that a rough search with the learned potential PET-MAD found easiest, and takes H in one order. That choice matters: for one Ru precursor, adding other cycles' carbon fragments cut the growth 7 to 600 times, and the precursor's own deposition thousands of times. The co-reactant by itself runs on all this cycle's steps, which depend on the precursor's ligands, so its own deposit, and whether growth counts as self-limited, can differ greatly between cycles on one face.", "rates": "Harmonic transition-state theory, on the adsorbates' own modes less a saddle's lowest, with those under 50 cm⁻¹ raised to that, and ideal gases with their full entropy. There's no tunnelling, and equivalent paths count once. Diffusion and a molecule's landing in its adsorbed state are assumed to have no barrier. An atom joins or leaves a solid, with no barrier, as a bare adatom. On a flat face a lone one usually lies well above the solid, so the last ligand may leave more easily at a real step or island. A metal atom can also do so with one of the face's O, as at a kink, and in a further run with one halogen. Either can give etching, which may or may not be real. Where DFT's layers of a compound film's own elements, or of Al or Zn, gather into islands, atoms also pass straight between those and the solids, which can speed etching as well as growth, though a step's values are a lone adatom's. Other atoms first have to leave theirs.", "simulation": "Our own mean-field rate equations, with 15 sites a nm² and nothing fitted to measurements, ran from the clean face for up to 100 cycles. Residues can go on building up for thousands, so even a growth that isn't marked as still changing may later fall, or stop. By-products never return, one with a metal, Si or B but no C or H leaves no faster than its vapour pressure in that functional allows (where it isn't also a reactant, and the calculated solids and 100 Pa of O2 can make it up; RPBE's is often many powers of ten above the others', and can give false etching), and the face keeps its structure. In a cycle, residues stay on top and block the face, and a solid that their chemical potentials favour is only noted. The precursor was also run by itself, on the steps that all its cycles on this face share, and once more with its metal's carbides, nitrides, oxides and phosphides free to grow and one atomic layer of the film within reach. Any carbon of its own can also become graphite, with no barrier, in a third such run, and in no other. In those three its own O, and its N except on a nitride, are crowded as its other fragments are. No other solid has a surface of its own, so the model can miss the growth of an oxide that ends a real window. The cycles ended sooner only where they repeated exactly, or were very slow to integrate. Any others are marked as still changing if their deposit varied by over 5% plus 0.005 atoms a nm² in the last 30, unless they swing. A swing's mean can depend on the time steps. The metal and each calculated compound of the film's two elements can grow, with no barrier to nucleation or to mixing, though a bare metal atom reaches a compound only through its pure solid, and one atomic layer of the earlier film can react in each cycle, or in the whole of a reactant's run by itself. Many windows rest on that depth. Bare foreign adatoms that are under 1e-20 a site name no solid, unless the face also holds islands of them, or bare carbon chains.", "crowding": "A fragment's binding weakens as in DFT's layers of it, or of one with the same two or more atoms other than H, and steeply beyond the densest, which a small cell can make too sharp for a large ligand. Any other, and NH3, is raised by the layer's spreading pressure times its van der Waals footprint, and if it's volatile by at most its binding. Any attraction in DFT's layers is left out, unless single atoms gather into islands. A gas with a calculated vapour pressure counts as volatile above 1e-4 Pa, a sharp switch that can itself start or stop the growth. Only this cycle's own layers lend their curves, so another cycle on this face may crowd the same fragment differently. A molecule that may lie on top of the layer takes almost no room, so one that evaporates slowly can pile up past a layer. A metal complex's saddle is raised as its reactants are, and any other by the mean of its two sides. There are no hydrogen bonds between unlike species, so NH3 and H2O are hindered too much. In 5678 of our rev-vdW-DF2 calculations of a fragment or a saddle in a layer of another, made after this rule was chosen, the mean rise was 0.52 eV, and 0.80 eV by this rule, whose mean error was 0.50 eV (77% of the rises' mean size). 40% of those layers were of O, CO, Cl or F, and 75% on pure metals. A full layer can jam, since a step's products need their whole size in it, which can give a false lack of growth. Growth can be very sensitive to those sizes: making one residue 7% smaller cut one cycle's a hundredfold, and giving fragments that differ only in H their own sizes, in place of one, moved some onsets by over 200 K, in several functionals alike. The model also assumes that H crowds only H, that bare metal atoms crowd only each other, that a co-reactant's own O, N, halogen, Si, B, Al or Zn species crowd only each other (but for O beside a halide or oxide precursor), and that all the rest crowd each other. In DFT's layers those groups do crowd each other. The assumption stands in for a real layer's defects and for reactions on top of it, so the groups' amounts can add up to more than a real face holds. One further run has a single group. Where a layer was calculated in two cells, and its lone fragment binds more strongly in the wider one than in the narrower, that gain is left out, as is any smaller repulsion."}, "checks_against_measurements": ["This model missed our pass mark against published processes (70% of each outcome right, and temperatures within 50 K, better than guessing their median and 75% in order). So did an earlier version, whose cases guided its changes. It ran at its own doses, on flat faces, and is fitted to no case, but wasn't built blind to any. Growth counted, self-limited or not, at any temperature that the paper tried, unless one foreign solid stayed favoured. The figures are rev-vdW-DF2's. Its new cases are too few for a pass. Of 6 processes that grew the metal, it grew it in 3, but all of those are just old cases with one more dose. In 6 that grew an oxide or a nitride, it grew no metal, but nothing else either. For 7 precursors, its temperatures of decomposition were a mean 219 K from the published ones (42% of the absolute temperature; +162 K with its sign), or 120 K (23%; +40 K) if their carbon can become graphite, against 85 K for guessing their median. Many of the published ones are only upper bounds, and one is disputed. On the old cases, which are no test of the changes, it grew the metal in 19 of the 24 that did (RPBE in 4, and rev-vdW-DF2 in 2 if every adsorbate crowds every other), and wrongly in 3 of the 11 that didn't. It was off by 78 K (16%; +58 K) in 18 lowest reported temperatures of growth, against 47 K for guessing, and by 267 K (50%; +255 K) in 8 of decomposition, or 126 K (24%; +37 K) with graphite, against 86 K. Temperatures outside 50 to 650 °C count as those ends, and without graphite 9 of the 15 precursors didn't decompose below 650 °C. Most of the processes that grew the metal burn the ligands of Ru, Rh or Ir, and none confirms the model's growth from a chloride, or of a silicide or an aluminide.", "Against the tabulated enthalpies of 26 whole reactions of 12 precursors (halides, carbonyls and RuO₄), for each molecule of precursor, the mean absolute error was 1.57 eV (47% of the mean size) in rev-vdW-DF2, 1.59 (47%) in r²SCAN+rVV10, 1.94 (57%) in optB88-vdW and 1.76 (52%) in RPBE. Every one was too far uphill in every method, so the methods' spread doesn't show this error. VASP repeated three of them in all but RPBE, and was a further 0.05 to 0.36 eV uphill (2% to 13% of the error). In rev-vdW-DF2, 93 differences between them of over 0.3 eV (5.1 on average) were 15% off, and 95% had the right sign. So rev-vdW-DF2 missed our pass mark (0.5 eV and 15%). For 3 that burn two precursors' ligands, the mean absolute error was 5.53 eV (8.9% of the mean size) in rev-vdW-DF2, 4.46 (7.1%) in r²SCAN+rVV10, 5.67 (9.1%) in optB88-vdW and 4.88 (7.8%) in RPBE. So rev-vdW-DF2 missed our pass mark (the same).", "Against 15 barriers of small molecules on Ru, Rh, Ir and NiAl, derived from measurements (three are those of functionals that match molecular beams, one of them RPBE), the mean absolute error was 0.41 eV (46% of the mean size) in rev-vdW-DF2, 0.50 (55%) in r²SCAN+rVV10, 0.35 (39%) in optB88-vdW and 0.16 (18%) in RPBE. On average rev-vdW-DF2 put the 7 from the gas 0.56 eV (77%) too low, the 5 splittings on the surface 0.29 eV (31%) too low and the 3 recombinations 0.28 eV (22%) too high. In rev-vdW-DF2, 29 differences between them of over 0.2 eV (0.87 on average) were 58% off, and 86% had the right sign. So rev-vdW-DF2 missed our pass mark (0.2 eV and 25%, with differences under 50% off and 85% right in sign). RPBE met it. Trends between faces are barely tested. No measured case had a halogen, a precursor or a large ligand, or was on Mo or a silicide.", "Against 9 binding energies of H, O and small molecules on Ru, Rh and Ir, derived from measurements, the mean absolute error was 0.33 eV (29% of the mean size) in rev-vdW-DF2, 0.49 (43%) in r²SCAN+rVV10, 0.33 (29%) in optB88-vdW and 0.29 (25%) in RPBE. In rev-vdW-DF2, all of them were too strong. RPBE's error is mostly that of NH₃ and two alkanes, which it binds too weakly or not at all. In rev-vdW-DF2, 7 differences between them of over 0.2 eV (0.61 on average) were 25% off, and 100% had the right sign. So rev-vdW-DF2 missed our pass mark (0.2 eV and 25%, with differences under 50% off and 85% right in sign). Trends between faces are barely tested. No measured case had a halogen, a precursor or a large ligand, or was on Mo or a compound."], "this_network": {"fragments": 68, "steps": {"with a saddle": 94, "with no saddle on their lowest proposed path": 1, "with an estimated top": 1}, "layers": 14}, "how_steps_are_given": "Each functional's list is the reaction energy and the barrier (electronic, in eV), and log10 of the rate constant per second at 200, 300 and 400 °C. All are for the bare face, and count from reactants that lie apart, so crowding changes them. A rate is the constant times each reactant's coverage, and a landing's is for one site at its dose's pressure. The bonds and the prefactor are rev-vdW-DF2's, and the prefactor goes with the electronic barrier at 300 °C. The lists of fastest steps rank only scissions, chosen transfers and desorption, and not additions or most other reverse steps, which may be faster.", "cycle": {"simulation": "rev-vdW-DF2's at 400 °C", "outcome": "unlimited growth, off the film's composition, with solid C favoured; the co-reactant by itself, from the clean face, goes on depositing its own metal", "its last cycle's balance for each Ru atom, to two figures, without traces but with side reactions, which an endless supply of gas can make huge": "Ru(dmbd)(CO)3(g) + 22 Al(CH3)3(g) → 0.1 Ru4Al13(s) + 0.58 RuAl6(s) + 17 Al(s) + 0.99 dmbd(g) + 0.49 CH3CCH(g) + 3 CO(g) + 0.95 H2(g) + 63 CH3(g) + 0.59 CH4(g)", "route": "One closed route along that cycle's net flows, for one unit of RuAl6. Others run beside it, so its net reaction needn't be the balance. By rev-vdW-DF2's free energies, about 1e-2 Pa of each by-product would stop it, and the model lets none build up.", "net": {"reaction": "Ru(dmbd)(CO)3(g) + 6 Al(CH3)3(g) → RuAl6(s) + dmbd(g) + 3 CO(g) + 18 CH3(g)", "electronic energy, and free energy at 200, 300 and 400 °C with each gas at 1 bar, in eV": {"rev-vdW-DF2": [32.86, 21.63, 19.64, 17.68], "r²SCAN+rVV10": [29.85, 18.62, 16.63, 14.67], "optB88-vdW": [32.91, 21.68, 19.7, 17.73], "RPBE": [30.32, 19.09, 17.1, 15.14]}, "agreement": "The functionals agree on the sign at 300 °C, where they differ by up to 3.07 eV, or 17% of its mean size.", "by_other_methods": {"about": "Enthalpy at 298 K, partly from measurement. The gases and the solid's free atoms are in each method, in Gaussians, with rev-vdW-DF2's vibrations. The atoms condense by their elements' measured enthalpies of sublimation (CRC Handbook, 2000), and a compound forms from its elements in rev-vdW-DF2. It has no spin–orbit coupling, whose lowering of a heavy atom would put deposition further downhill. No rate or simulation uses it. Against the tabulated enthalpies of 12 reductions of gaseous halides and oxides by H₂, the mean absolute error was 0.46 eV (20% of the mean size) in ωB97M-V, 0.55 (23%) in ωB97M(2) and 0.35 (15%) in CCSD(T). So ωB97M-V missed our pass mark (0.5 eV and 15%). On the 26 reactions by which the slabs' methods were checked, the mean absolute error was 0.72 eV (21% of the mean size) in ωB97M-V, 0.85 (25%) in ωB97M(2) and 0.32 (9.4%) in CCSD(T). On the 3 that burn ligands, the mean absolute error was 1.68 eV (2.7% of the mean size) in ωB97M-V, 1.68 (2.7%) in ωB97M(2) and 0.32 (2.1%) in CCSD(T) (on the 1 that gave a value). No scored case had Rh or Ir.", "enthalpy_at_25_°C_eV": {"CCSD(T)": 30.07, "ωB97M-V": 31.05, "ωB97M(2)": 31.85}}}, "doses": [{"dose": "Ru(dmbd)(CO)3", "sum": "Ru(dmbd)(CO)3(g) → Ru(CO)2* + dmbd(g) + CO(g)", "steps": [{"step": "Ru(dmbd)(CO)3(g) → Ru(dmbd)(CO)3*", "rev-vdW-DF2": [-1.4, 0.0, 3.7, 3.7, 3.6], "r²SCAN+rVV10": [-1.39, 0.0, 3.7, 3.7, 3.6], "optB88-vdW": [-1.59, 0.0, 3.7, 3.7, 3.6], "RPBE": [0.14, 0.14, -3.8, -3.5, -3.2]}, {"step": "Ru(dmbd)(CO)3* → Ru(CO)3* + dmbd*", "note": "Its top is the highest of several saddles.", "rev-vdW-DF2": [-2.62, 6.9, 7.9, 8.5], "r²SCAN+rVV10": [-2.54, 0.56, 6.5, 7.5, 8.3], "optB88-vdW": [-2.57, 6.9, 7.8, 8.5], "RPBE": [-2.78, 0.41, 8.1, 8.9, 9.4], "bonds_at_the_saddle": "Ru–C 2.21 Å", "log10_prefactor": 12.5}, {"step": "dmbd* → dmbd(g)", "rev-vdW-DF2": [2.01, 2.01, -3.0, 0.6, 3.2], "r²SCAN+rVV10": [1.93, 1.93, -2.3, 1.3, 3.7], "optB88-vdW": [2.09, 2.09, -3.9, -0.1, 2.6], "RPBE": [0.9, 0.9, 8.8, 10.4, 11.5], "log10_prefactor": 18.3}, {"step": "Ru(CO)3* → Ru(CO)2* + CO*", "rev-vdW-DF2": [0.96, 1.55, -3.7, -0.9, 1.1], "r²SCAN+rVV10": [1.18, 1.76, -6.0, -2.8, -0.6], "optB88-vdW": [0.87, 1.52, -3.4, -0.7, 1.2], "RPBE": [0.83, 1.77, -6.1, -2.9, -0.6], "bonds_at_the_saddle": "Ru–C 3.48 Å", "log10_prefactor": 12.7}, {"step": "CO* → CO(g)", "rev-vdW-DF2": [0.86, 0.86, 6.8, 8.2, 9.2], "r²SCAN+rVV10": [0.86, 0.86, 6.7, 8.2, 9.1], "optB88-vdW": [0.88, 0.88, 6.6, 8.0, 9.0], "RPBE": [0.59, 0.59, 9.6, 10.5, 11.1], "log10_prefactor": 15.7}]}, {"dose": "Al(CH3)3", "sum": "6 Al(CH3)3(g) + Ru(CO)2* → RuAl6(s) + 2 CO(g) + 18 CH3(g)", "steps": [{"step": "Al(CH3)3(g) → Al(CH3)3*", "times": "6", "rev-vdW-DF2": [-1.49, 0.0, 5.0, 4.9, 4.9], "r²SCAN+rVV10": [-1.71, 0.0, 5.0, 4.9, 4.9], "optB88-vdW": [-1.47, 0.0, 5.0, 4.9, 4.9], "RPBE": [-0.55, 0.0, 4.2, 3.4, 2.9]}, {"step": "Al(CH3)3* → Al(CH3)2* + CH3*", "times": "6", "rev-vdW-DF2": [0.43, 0.95, 3.7, 5.4, 6.6], "r²SCAN+rVV10": [0.63, 1.13, 1.8, 3.8, 5.3], "optB88-vdW": [0.37, 0.91, 4.1, 5.8, 6.9], "RPBE": [0.24, 0.85, 4.7, 6.3, 7.3], "bonds_at_the_saddle": "Al–C 3.68 Å", "log10_prefactor": 13.7}, {"step": "Ru(CO)2* → Ru(CO)* + CO*", "rev-vdW-DF2": [1.45, 2.0, -8.7, -5.1, -2.5], "r²SCAN+rVV10": [1.65, 2.22, -11.1, -7.0, -4.2], "optB88-vdW": [1.36, 1.98, -8.6, -5.0, -2.4], "RPBE": [1.35, 2.21, -11.0, -7.0, -4.1], "bonds_at_the_saddle": "Ru–C 3.40 Å", "log10_prefactor": 12.5}, {"step": "Al(CH3)2* → Al(CH3)* + CH3*", "times": "6", "rev-vdW-DF2": [0.34, 0.6, 6.4, 7.4, 8.2], "r²SCAN+rVV10": [0.66, 0.93, 2.8, 4.5, 5.7], "optB88-vdW": [0.33, 0.55, 6.9, 7.9, 8.6], "RPBE": [0.27, 0.68, 5.5, 6.7, 7.6], "bonds_at_the_saddle": "Al–C 3.56 Å", "log10_prefactor": 12.7}, {"step": "Ru(CO)* → Ru* + CO*", "rev-vdW-DF2": [1.42, 1.91, -8.1, -4.6, -2.2], "r²SCAN+rVV10": [1.49, 1.99, -9.0, -5.4, -2.8], "optB88-vdW": [1.35, 1.91, -8.1, -4.6, -2.2], "RPBE": [1.37, 2.17, -10.9, -7.0, -4.2], "bonds_at_the_saddle": "Ru–C 3.42 Å", "log10_prefactor": 12.2}, {"step": "Al(CH3)* → Al* + CH3*", "times": "6", "rev-vdW-DF2": [-0.21, 0.18, 10.7, 11.0, 11.3], "r²SCAN+rVV10": [-0.04, 0.4, 8.4, 9.1, 9.6], "optB88-vdW": [-0.28, 0.11, 11.5, 11.7, 11.8], "RPBE": [-0.32, 0.21, 10.4, 10.8, 11.1], "bonds_at_the_saddle": "Al–C 2.97 Å", "log10_prefactor": 12.7}, {"step": "CO* → CO(g)", "times": "2", "values": "as above"}, {"step": "CH3* → CH3(g)", "times": "18", "rev-vdW-DF2": [2.35, 2.35, -8.4, -4.3, -1.4], "r²SCAN+rVV10": [2.12, 2.12, -5.9, -2.2, 0.3], "optB88-vdW": [2.38, 2.38, -8.7, -4.5, -1.6], "RPBE": [2.03, 2.03, -5.0, -1.5, 1.0], "log10_prefactor": 16.4}, {"step": "Ru* → Ru(s)", "reaction_energy_eV": {"rev-vdW-DF2": -1.54, "r²SCAN+rVV10": -1.83, "optB88-vdW": -1.37, "RPBE": -1.11}}, {"step": "4/13 Ru(s) + Al* → 1/13 Ru4Al13(s)", "times": "13/4", "reaction_energy_eV": {"rev-vdW-DF2": -1.43, "r²SCAN+rVV10": -1.78, "optB88-vdW": -1.38, "RPBE": -1.39}}, {"step": "1/11 Ru4Al13(s) + Al* → 4/11 RuAl6(s)", "times": "11/4", "reaction_energy_eV": {"rev-vdW-DF2": -0.8, "r²SCAN+rVV10": -1.06, "optB88-vdW": -0.71, "RPBE": -0.76}}]}]}, "competing_reactions": {"fastest_steps_of_each_reactant_and_ligand": {"Ru(dmbd)(CO)3*": [{"step": "Ru(dmbd)(CO)3* → Ru(CO)3* + dmbd*", "values": "as above"}, {"step": "Ru(dmbd)(CO)3* → Ru(dmbd)(CO)3(g)", "rev-vdW-DF2": [1.4, 1.4, 4.1, 6.7, 8.5], "r²SCAN+rVV10": [1.39, 1.39, 4.2, 6.8, 8.5], "optB88-vdW": [1.59, 1.59, 2.1, 5.0, 7.0], "RPBE": [-0.14, 0.0, 13.0, 13.1, 13.1], "log10_prefactor": 19.0}, {"step": "Ru(dmbd)(CO)3* → Ru(CH3C(CH2)C(CH2)CH2)(CO)3* + H*", "note": "Its top is the highest of several saddles.", "rev-vdW-DF2": [-0.94, 0.89, 3.9, 5.4, 6.4], "r²SCAN+rVV10": [-0.75, 0.91, 3.7, 5.2, 6.2], "optB88-vdW": [-0.93, 0.95, 3.4, 4.9, 6.0], "RPBE": [-0.72, 1.11, 1.7, 3.5, 4.8], "bonds_at_the_saddle": "C–H 1.54 Å", "log10_prefactor": 13.2}], "Al(CH3)3*": [{"step": "Al(CH3)3* → Al(CH3)3(g)", "rev-vdW-DF2": [1.49, 1.49, 3.7, 6.3, 8.1], "r²SCAN+rVV10": [1.71, 1.71, 1.4, 4.4, 6.5], "optB88-vdW": [1.47, 1.47, 3.9, 6.5, 8.2], "RPBE": [0.55, 0.55, 13.0, 13.1, 13.1], "log10_prefactor": 19.4}, {"step": "Al(CH3)3* → Al(CH3)2* + CH3*", "values": "as above"}], "dmbd*": [{"step": "dmbd* → CH3C(CH2)C(CH2)CH2* + H*", "rev-vdW-DF2": [0.31, 1.35, -0.1, 2.1, 3.7], "r²SCAN+rVV10": [1.42, -0.8, 1.5, 3.2], "optB88-vdW": [0.23, 1.42, -0.8, 1.5, 3.2], "RPBE": [0.35, 1.53, -2.0, 0.5, 2.3], "bonds_at_the_saddle": "C–H 1.63 Å", "log10_prefactor": 14.0}, {"step": "dmbd* → dmbd(g)", "values": "as above"}], "CO*": [{"step": "CO* → CO(g)", "values": "as above"}, {"step": "CO* → C* + O*", "rev-vdW-DF2": [-0.47, 0.68, 4.5, 5.7, 6.5], "r²SCAN+rVV10": [-0.29, 0.87, 2.5, 4.0, 5.1], "optB88-vdW": [-0.59, 0.61, 5.3, 6.3, 7.0], "RPBE": [-0.27, 1.0, 1.1, 2.9, 4.1], "bonds_at_the_saddle": "C–O 2.13 Å", "log10_prefactor": 11.7}], "CH3*": [{"step": "CH3* → CH2* + H*", "rev-vdW-DF2": [0.78, 1.94, -7.1, -3.8, -1.4], "r²SCAN+rVV10": [1.02, 2.0, -7.7, -4.3, -1.8], "optB88-vdW": [0.7, 2.04, -8.2, -4.7, -2.2], "RPBE": [0.83, 2.09, -8.7, -5.1, -2.5], "bonds_at_the_saddle": "C–H 1.45 Å", "log10_prefactor": 13.3}, {"step": "CH3* → CH3(g)", "values": "as above"}]}, "the_precursor_alone": {"about": "One dose and purge of the precursor on the clean face at 400 °C, in rev-vdW-DF2's simulation.", "gases_given_off_less_taken_up_per_nm2": {"CO(g)": 3.0, "dmbd(g)": 2.4, "H2(g)": 0.6, "CH2CCH2(g)": 0.079, "C2H2(g)": 0.02, "CH3(g)": 0.012}, "left_on_each_nm2": {"CH2C(CH2)C(CH2)CH2*": 0.45, "Ru(CO)*": 0.059, "CHCC*": 0.057}, "one_of_its_routes": "Ru(dmbd)(CO)3(g) → Ru(CO)2* + dmbd(g) + CO(g)", "steps": [{"step": "Ru(dmbd)(CO)3(g) → Ru(dmbd)(CO)3*", "values": "as above"}, {"step": "Ru(dmbd)(CO)3* → Ru(CO)3* + dmbd*", "values": "as above"}, {"step": "dmbd* → dmbd(g)", "values": "as above"}, {"step": "Ru(CO)3* → Ru(CO)2* + CO*", "values": "as above"}, {"step": "CO* → CO(g)", "values": "as above"}]}, "by_thermodynamics": {"about": "Each reactant's most favourable overall reaction by itself or with the film, whatever its rate, among the calculated solids and this network's gases, by rev-vdW-DF2's free energy at 300 °C.", "Ru(dmbd)(CO)3": {"reaction": "2 RuAl(s) + Ru(dmbd)(CO)3(g) → Al2O3(s) + 3 Ru(s) + 13/2 C(s) + 5/2 CH4(g)", "electronic energy, and free energy at 200, 300 and 400 °C with each gas at 1 bar, in eV": {"rev-vdW-DF2": [-11.06, -11.17, -11.17, -11.16], "r²SCAN+rVV10": [-11.71, -11.82, -11.82, -11.81], "optB88-vdW": [-11.53, -11.64, -11.64, -11.63], "RPBE": [-8.08, -8.19, -8.19, -8.18]}, "agreement": "The functionals agree on the sign at 300 °C, where they differ by up to 3.63 eV, or 34% of its mean size."}, "Al(CH3)3": {"reaction": "2 RuAl(s) + Al(CH3)3(g) → Ru2Al3(s) + 3/4 C(s) + 9/4 CH4(g)", "electronic energy, and free energy at 200, 300 and 400 °C with each gas at 1 bar, in eV": {"rev-vdW-DF2": [-2.11, -2.4, -2.47, -2.52], "r²SCAN+rVV10": [-2.29, -2.58, -2.64, -2.7], "optB88-vdW": [-1.95, -2.24, -2.3, -2.36], "RPBE": [-1.98, -2.27, -2.34, -2.4]}, "agreement": "The functionals agree on the sign at 300 °C, where they differ by up to 0.34 eV, or 14% of its mean size."}}, "decomposition_in_the_gas": {"method": "Single points in Gaussian bases in our DFT code, on PBE0-D3(BJ) structures, for the single steps that a search with the learned potential OrbMol-v2 found likeliest. Saddles have transition-state theory's rates, and bonds that break without one a ceiling, from rejoining at every collision. The rates are for 10 Pa of the vapour in 100 Pa of N2, and are forward ones alone, so less is lost where the products rejoin. Surfaces, chains and routes of several steps aren't counted, and can be far faster. Against 5 measured rates of silanes' and aluminium alkyls' eliminations at high pressure, the rates were off by a mean factor of 18.1 in ωB97M-V, 19.8 in PBE0-D3(BJ) and 86.0 in r²SCAN-D4. As free-energy barriers, in ωB97M-V, 8 differences between them of over 0.2 eV (0.68 on average) were 29% off, and 100% had the right sign. So ωB97M-V missed our pass mark (tenfold, with differences under 50% off and 85% right in sign). No transition metal's rate was checked, nor the slowing at low pressure. These rates aren't in the simulation.", "Ru(dmbd)(CO)3": {"fastest_at_400_°C": "Ru(dmbd)(CO)3 → Ru(dmbd)(CO)2 + CO", "log10 of a ceiling on the calculated channels' forward rate per second at 200, 300 and 400 °C": {"ωB97M-V": [0.7, 3.8, 5.8], "PBE0-D3(BJ)": [-1.4, 2.1, 4.5], "r²SCAN-D4": [-1.9, 1.7, 4.2], "ωB97M(2)": [-1.0, 2.4, 4.8], "CCSD(T)": [0.2, 3.4, 5.5]}}, "Al(CH3)3": {"fastest_at_400_°C": "Al(CH3)3 → Al(CH3)2 + CH3", "log10 of a ceiling on the calculated channels' forward rate per second at 200, 300 and 400 °C": {"ωB97M-V": [-21.6, -14.8, -9.9], "PBE0-D3(BJ)": [-18.9, -12.6, -8.1], "r²SCAN-D4": [-17.6, -11.4, -7.1], "ωB97M(2)": [-21.1, -14.3, -9.6], "CCSD(T)": [-20.3, -13.7, -9.0]}}}}, "simulated_growth": {"about": "Simulated every 25 °C. Growth is the metal's atoms a nm² in the last cycle, and counts from 0.15. It's unlimited, as in chemical vapour deposition, if it's over 30 or if a dose of the precursor by itself still deposits over a quarter as much after 200 to 1,900 s of it, on the shared steps, which lack any traps or routes that this cycle's add. That deposit may then still be changing, by tenfold or more. What one reactant deposits otherwise is named at about that share, and etching is a net loss of the metal. Such rates assume an endless supply of gas. Self-limited growth needn't be saturated, since the cycle may clear the residues that stop a reactant by itself. A window is where growth is self-limited, the metal's share of the deposit is within 9 at.% of the film's, the precursor doesn't go on depositing with its residues, and no foreign solid is named. One is named only if it's favoured at the end of every dose (in unlimited growth, of the precursor's), among the elements and the incomplete set of compounds, nearly all binary, that were calculated. The face also has to hold over one atom a nm² of each of its foreign elements, even if only in whole ligands, so a solid may be favoured within a window too. Of several, the one that gains most for each of its atoms is named, though another may be more stable. All four functionals put every checked deposition from a halide, a carbonyl or RuO4 too far uphill, by about half of its enthalpy's mean size, so a lack of growth, or etching, may be false even where they agree.", "doubt": "Any metal from the precursor by itself grows at this compound face's rates, though it would soon cover the face, so such growth may be false. The precursor's carbon has no sink in the model's main runs, so any that stays shuts the face, and limits the growth by assumption. A lack of deposition by the precursor alone, or a window's upper end, is therefore no sign that it's stable. In the other limit, if its carbon can also become graphite with no barrier, which may be too easy, the precursor alone first goes on depositing at 425 °C in rev-vdW-DF2. Only bare C atoms and chains become graphite, so any other fragments can jam the face, and delay that by over 100 K.", "rev-vdW-DF2": {"outcomes": {"50 to 300 °C": "no growth of RuAl, with solid C favoured", "375 °C": "the cycles deposit an excess of the co-reactant's metal, with solid C favoured; the co-reactant by itself, from the clean face, goes on depositing its own metal", "400 to 650 °C": "unlimited growth, off the film's composition, with solid C favoured; the co-reactant by itself, from the clean face, goes on depositing its own metal"}, "°C": [100, 150, 200, 250, 300, 350, 400], "Ru in a cycle": [0, 0, 0, 0, 0, 0.0084, 0.17], "Al in a cycle": [0, 0, 0.013, 0, 0.033, 0.36, 3.7], "Ru from the precursor alone, with no sink for its carbon": [0, 0, 0, 0, 0, 0, 0.056], "Ru from the precursor alone, if its residues can form solids, and its carbon graphite, with no barrier": [0, 0, 0, 0, 0, 0, 0.056], "atoms from Al(CH3)3 alone, in one dose after a long exposure of the clean face": [0, 0, 0.0091, 0, 0.046, 0.64, 5.9], "still_changing_in_the_last_cycle": "300 to 325 °C", "C left in broken ligands by its first dose": [0.0071], "at_350_°C_where_the_cycles_give_no_growth": {"left_on_each_nm2": {"Al*": 8.3, "Ru(CO)2*": 3.1, "Ru(CO)*": 0.83}, "most_limiting_step": "Ru(CO)2* → Ru(CO)* + CO*, in the dose and purge of Al(CH3)3. Its barrier on the bare face is 2.00 eV. Made ten times faster both ways, it raises the growth a few cycles later from 0.0088 to 0.016, the most of 25 tried that pile up no residue. Over the last 20 of 200 more cycles the mean growth is 0.039 with that haste, and 0.012 without."}}, "r²SCAN+rVV10": {"outcomes": {"50 to 250 °C": "no growth of RuAl, with solid C favoured", "275 to 300 °C": "no growth of RuAl, with solid C favoured; the co-reactant by itself, from the clean face, goes on depositing its own metal", "325 to 450 °C": "the cycles deposit an excess of the co-reactant's metal, with solid C favoured; the co-reactant by itself, from the clean face, goes on depositing its own metal", "475 to 650 °C": "unlimited growth, off the film's composition, with solid C favoured; the co-reactant by itself, from the clean face, goes on depositing its own metal"}, "°C": [100, 150, 200, 250, 300, 350, 400], "Ru in a cycle": [0, 0, 0, 0, 0, 0, 0.0051], "Al in a cycle": [0, 0, 0.0054], "Ru from the precursor alone, with no sink for its carbon": [0, 0, 0, 0, 0, 0, 0], "Ru from the precursor alone, if its residues can form solids, and its carbon graphite, with no barrier": [0, 0, 0, 0, 0, 0, 0], "atoms from Al(CH3)3 alone, in one dose after a long exposure of the clean face": [0, 0, 0.0057, 0.041, 0.79, 8.7, 68], "still_changing_in_the_last_cycle": "250 °C", "C left in broken ligands by its first dose": [0.0068, 0.019], "at_300_°C_where_the_cycles_give_no_growth": {"left_on_each_nm2": {"Al*": 5.9, "Ru(CO)2*": 3.4, "Ru(CO)3*": 0.17, "CH2C(CH2)C(CH2)CH2*": 0.084}, "most_limiting_step": "None was confirmed. Making Ru(dmbd)(CO)* → Ru(dmbd)* + CO* ten times faster both ways raises the growth a few cycles later from 2e-07 to 1.2e-06, the most of 47 tried that pile up no residue, but that gain fades. Over the last 20 of 200 more cycles the mean growth is 3.1e-07 with that haste, and 3e-07 without. No other step was followed so long."}}, "optB88-vdW": {"outcomes": {"50 to 225 °C": "no growth of RuAl, with solid C favoured", "250 to 325 °C": "no growth of RuAl, with solid Al2O3 favoured", "350 to 375 °C": "no growth of RuAl, with solid C favoured; the co-reactant by itself, from the clean face, goes on depositing its own metal", "400 to 450 °C": "unlimited growth, off the film's composition, with solid C favoured; the co-reactant by itself, from the clean face, goes on depositing its own metal", "475 °C": "unlimited growth, off the film's composition, with solid Al2O3 favoured; the co-reactant by itself, from the clean face, goes on depositing its own metal", "500 to 650 °C": "unlimited growth, off the film's composition, with solid C favoured; the co-reactant by itself, from the clean face, goes on depositing its own metal"}, "°C": [100, 150, 200, 250, 300, 350, 400], "Ru in a cycle": [0, 0, 0, 0, 0, 0.011, 0.21], "Al in a cycle": [0, 0, 0.012, 0, 0.021, 0.28], "Ru from the precursor alone, with no sink for its carbon": [0, 0, 0, 0, 0, 0, 0.067], "Ru from the precursor alone, if its residues can form solids, and its carbon graphite, with no barrier": [0, 0, 0, 0, 0, 0, 0.067], "atoms from Al(CH3)3 alone, in one dose after a long exposure of the clean face": [0, 0, 0.0087, 0, 0.011, 0.32, 3.3], "still_changing_in_the_last_cycle": "225 and 300 °C", "C left in broken ligands by its first dose": [0, 0, 0.015], "at_375_°C_where_the_cycles_give_no_growth": {"left_on_each_nm2": {"Al*": 9.2, "Ru(CO)2*": 2.6}, "most_limiting_step": "Ru(CO)2* → Ru(CO)* + CO*, in the dose and purge of Al(CH3)3. Its barrier on the bare face is 1.98 eV. Made ten times faster both ways, it raises the growth a few cycles later from 0.059 to 0.14, the most of 14 tried that pile up no residue. Over the last 20 of 200 more cycles the mean growth is 0.16 with that haste, and 0.06 without."}}, "RPBE": {"°C": [100, 150, 200, 250, 300, 350, 400], "Ru in a cycle": [0, 0, 0, 0, 0, 0, 0], "Al in a cycle": [0, 0, 0, 0.024, 0.06, 0.092, 0.12], "Ru from the precursor alone, with no sink for its carbon": [0, 0, 0, 0, 0, 0, 0], "Ru from the precursor alone, if its residues can form solids, and its carbon graphite, with no barrier": [0, 0, 0, 0, 0, 0, 0], "atoms from Al(CH3)3 alone, in one dose after a long exposure of the clean face": [0, 0, 0, 0.021, 0.059, 0.11, 0.18], "still_changing_in_the_last_cycle": "325 to 475 °C", "C left in broken ligands by its first dose": [0, 0, 0, 0, 0, 0, 0], "at_400_°C_where_the_cycles_give_no_growth": {"most_limiting_step": "Ru(CO)* → Ru* + CO*, in the dose and purge of Al(CH3)3. Its barrier on the bare face is 2.17 eV. Made ten times faster both ways, it raises the growth a few cycles later from 4.2e-08 to 3.8e-07, the most of 36 tried that pile up no residue. Over the last 20 of 200 more cycles the mean growth is 1e-06 with that haste, and 2.5e-07 without. It makes a bare adatom, which real growth may not need."}}, "rev-vdW-DF2, if every adsorbate crowds every other": {"50 to 325 °C": "no growth of RuAl, with solid C favoured", "350 °C": "no growth of RuAl, with solid C favoured; the co-reactant by itself, from the clean face, goes on depositing its own metal", "375 to 400 °C": "the cycles deposit an excess of the co-reactant's metal, with solid C favoured; the co-reactant by itself, from the clean face, goes on depositing its own metal", "425 to 650 °C": "unlimited growth, off the film's composition, with solid C favoured; the co-reactant by itself, from the clean face, goes on depositing its own metal"}}, "one_simulated_cycle": {"about": "Cycle 82 of rev-vdW-DF2's simulation at 400 °C, on each nm². Only the largest amounts are given.", "doses": [{"dose": "Ru(dmbd)(CO)3", "gases_given_off_less_taken_up": {"CO(g)": 0.28, "Ru(dmbd)(CO)3(g)": -0.17, "dmbd(g)": 0.17}, "left_after_its_purge": {"Al*": 8.5, "Ru(CO)2*": 2.8, "Ru(CO)*": 1.3}, "change_in_solids": {"Al(s)": -0.22, "RuAl6(s)": 0.023}}, {"dose": "Al(CH3)3", "gases_given_off_less_taken_up": {"CH3(g)": 11, "Al(CH3)3(g)": -3.7, "CO(g)": 0.23, "H2(g)": 0.16, "CH4(g)": 0.1, "CH3CCH(g)": 0.085}, "left_after_its_purge": {"Al*": 8.5, "Ru(CO)2*": 2.6, "Ru(CO)*": 1.3}, "change_in_solids": {"Al(s)": 3.1, "RuAl6(s)": 0.077}}]}, "simulated_window_up_to_400_°C": {"rev-vdW-DF2": "none", "r²SCAN+rVV10": "none", "optB88-vdW": "none", "RPBE": "none", "agreement": "No functional has one.", "rev-vdW-DF2, if every adsorbate crowds every other": "none"}}